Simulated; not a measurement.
{"formula": "Li4InBr5", "space_group": "P3m1", "property": "refractive index and optical absorption", "method": {"name": "r²SCAN+rVV10 by independent particles, moved to HSE06's gap, without excitons, local fields, phonons or spin–orbit coupling", "program": "dft", "known_error": "In our tests on 54 crystals with direct gaps over 1.2 eV, it missed the refractive index measured below the gap by 3% on average, while Abbe numbers were about a quarter too high, and absorption near the edge was often only half the measured."}, "notes": ["The onsets share the error of HSE06's gap. In our tests on 31 oxides and halides of Zn, Cd, Ga, In, Ge, Sn or Sb, HSE06's gap was nearly always narrower than the measured one, by 0.55 eV on average.", "The remaining notes are on the crystal's structure and ground state.", "The gap of a halide in r²SCAN+rVV10 is typically 25 to 35% too narrow, by our tests."], "caution": "Some of these results are doubtful; see the notes after them.", "values": {"refractive_index_at_long_wavelengths": 1.84, "electronic_permittivity": 3.37, "refractive_index_at_589_nm": 1.92, "refractive_index_at_589_nm_by_polarisation": {"across c": 1.93, "along c": 1.91}, "birefringence_at_long_wavelengths": 0.011, "birefringence_at_589_nm": 0.025, "abbe_number": null, "onset_of_direct_absorption_at_1_per_μm_eV": 2.96, "onset_above_band_gap_eV": 0.81, "onset_of_direct_absorption_at_10_per_μm_eV": 3.01, "direct_absorption_at_589_nm_per_μm": 0, "efficiency_of_an_ideal_solar_cell_0.5_μm_thick_by_direct_absorption_percent": 4.7}, "structure": {"cell": {"a": 4.132, "c": 37.048}, "sites": [["Li", "1a", 0, 0, 0], ["Li", "1a", 0, 0, 0.1777], ["Li", "1a", 0, 0, 0.3556], ["Li", "1a", 0, 0, 0.5331], ["Li", "1a", 0, 0, 0.7665], ["Li", "1b", "1/3", "2/3", 0.0887], ["Li", "1b", "1/3", "2/3", 0.2666], ["Li", "1b", "1/3", "2/3", 0.4446], ["In", "1b", "1/3", "2/3", 0.6535], ["In", "1b", "1/3", "2/3", 0.8867], ["Br", "1a", 0, 0, 0.0685], ["Br", "1a", 0, 0, 0.2464], ["Br", "1a", 0, 0, 0.4244], ["Br", "1a", 0, 0, 0.6025], ["Br", "1a", 0, 0, 0.8357], ["Br", "1b", "1/3", "2/3", 0.1574], ["Br", "1b", "1/3", "2/3", 0.3354], ["Br", "1b", "1/3", "2/3", 0.5133], ["Br", "1b", "1/3", "2/3", 0.7451], ["Br", "1b", "1/3", "2/3", 0.9783]], "relaxed_in": "r²SCAN+rVV10", "starting_structure": "a calculated one from the Alexandria database"}, "ground_state": {"method": "r²SCAN+rVV10", "program": "dft", "energy_above_hull_meV_per_atom": 57, "magnetic_order": "none"}, "notes_on_the_results": {"notes": ["Every transition is moved up by 0.54 eV, which makes the least direct gap 2.41 eV, as in HSE06. The band gap in HSE06 is 2.15 eV, and without phonons nothing is absorbed between the two.", "The transition across r²SCAN+rVV10's least direct gap, at M, is forbidden or nearly so: its Kane energy 2|p|²/m is under 0.01 eV. The first transition at that point whose mean Kane energy is 1 eV or more lies 0.59 eV higher.", "Direct absorption that is under 1 per μm, but can still matter in a thick piece, begins at the least direct gap of 2.41 eV.", "Some polarisation reaches 1 per μm at 2.95 eV, and at 3.57 eV all of them do, a spread of 0.61 eV. By axis, it is first reached at 2.95 eV across c and 3.57 eV along c.", "Up to 9 eV, the mean ε₂, smoothed by 0.1 eV, has peaks of 1.9 at 3.1 eV, 1.7 at 4.9 eV, 3.8 at 5.7 eV and 3.8 at 6.0 eV.", "The mean index rises by 0.0975 from 656 to 486 nm, for an Abbe number of 9.5, which doesn't count, since the crystal absorbs at or near those wavelengths.", "Sunlight (AM1.5G) offers 11.5 mA/cm² above the band gap of 2.15 eV, of which a film 500 nm thick on a mirror, with no reflection at its front, absorbs 2.8 by direct transitions. With only the radiative loss of a perfect absorber with that gap, a film's efficiency would be 4.7%.", "Spin–orbit coupling, which is left out, narrows the band gap by 0.07 eV, and may move the onsets by as much."]}, "run_times": {"this_property": ["HSE06 single point with band energies (20 atoms, 36 k-points, bands at 3 k-points): 82 s on 16 vCPUs (Intel Xeon).", "r²SCAN+rVV10 single point with independent-particle optics (20 atoms, 49 k-points, 158 bands, k·p interpolation between the k-points): 95 s on 4 vCPUs (Intel Xeon).", "r²SCAN+rVV10 single point with independent-particle optics (20 atoms, 49 k-points, 1 k-point for the optics, 37 empty bands): 60 s on 4 vCPUs (Intel Xeon).", "Together these used 32 vCPU-minutes."]}}